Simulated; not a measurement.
{"property": "how strain changes a hop's barrier", "host": "anatase TiO2", "formula": "TiO2", "defect": "C on a site of O paired with a vacancy of O", "symbol": "C_O–v_O", "method": "Plane-wave PAW DFT, in a supercell of 162 sites with one k-point away from Γ, Gaussian smearing of 0.01 eV and no symmetry, at 0 K and without vibrations, dispersion or spin–orbit coupling. The starts are the lowest form and the highest saddle of the lowest path for long-range travel that a search with elastic bands had found in r²SCAN, without strain and with an older build. That path keeps the vacancy within 4.6 Å of the guest. r²SCAN relaxed the atoms to 0.005 eV/Å without strain, and to 0.01 at each strain of the series. The saddle, to twice those forces, came from a minimum-mode search that tested its curvature and order once but not its ends, and was mostly followed by relaxations across that mode and our own Newton steps along it. HSE06 and PBEsol each moved the atoms again, without strain. Each method has its own lattice and elastic constants, and its cutoff's middle is 570 eV in r²SCAN, 510 eV in HSE06 and 510 eV in PBEsol. Each relaxed cell was searched for lower electronic states. A strained one starts from the unstrained structure and magnetic order, so another form may come lower under strain. Dipoles come from the stress less the perfect supercell's, averaged over the defect's own symmetry.", "known_error": "This kind missed its check against measurements. The main methods missed five measured migration volumes, all small, by 93% of their mean size on average. Only one was in a host with a gap, germanium, where r²SCAN has the right sign but over twice the size. No saddle's anisotropy was checked. A migration volume can depend on the supercell's size, mostly in oxides and Ge. In r²SCAN a larger supercell changed 13 of 77 migration volumes by over 10% and 0.5 Å³, with a median of 19% among those. Ten of them were among the 32 in oxides, and two among the five in Ge.", "definitions": "Strain and stress are positive in tension. The conventional cell's a lies along x and its b in the plane of x and y, and tensors are listed as xx, yy, zz, yz, xz and xy. The elastic dipole is minus the formation energy's slope in the strain, with the atoms' chemical potentials fixed. The relaxation volume is that energy's slope in the pressure, where 1 Å³ is 6.24 meV/GPa. It's the crystal's change of volume at a fixed number of sites. An atom's listed neighbours are only its nearest, and may leave out bonds that are over about a tenth longer. So these volumes and the series leave out the new site that a vacancy's atom may take elsewhere, which its formation volume and enthalpy would include. The barrier is the saddle's energy over the lowest form's, which needn't lie beside it, and leaves out the defect's formation. The migration dipole is the saddle's less the mean over the lowest form's orientations, and a positive migration volume means that pressure raises the barrier. Under biaxial strain the crystal is a film on the named plane with a free face, and under uniaxial stress a bar along the named direction with free sides, both by linear elasticity. Slopes are for the printed orientation under each equivalent plane or direction. The series takes at each sign the one that lowers the energy most, as if the defect could turn, and does so for the form and the saddle separately, so it gives the easiest copy of this hop, which needn't be enough for long-range travel. The barrier's slopes hold only while a strain splits the lowest form's orientations by less than kT.", "notes": ["This host's static permittivity grows quickly under tension, and its inverse is extrapolated linearly, so charged states' values there are less sure.", "Another saddle on the path lay within 0.15 eV of this one, and could become the highest under strain.", "Another form lay within 0.15 eV of the lowest, and could fall below it under strain.", "Another path's top lay within 0.15 eV of this saddle, and could come lower under strain.", "This charge needn't be the stable one at a given Fermi level.", "Without strain, one such path runs only along one line, or any equivalent one, and the search found none as low that spreads further."], "host_crystal": {"space_group": "I4_1/amd", "a_b_c_Å": {"r²SCAN": [3.777, 3.777, 9.581], "HSE06": [3.759, 3.759, 9.586], "PBEsol": [3.77, 3.77, 9.553]}, "volume_per_atom_Å3": {"r²SCAN": 11.39, "HSE06": 11.29, "PBEsol": 11.31}, "bulk_modulus_GPa": {"r²SCAN": 189, "HSE06": 201, "PBEsol": 181}, "elastic_constants_in_r²SCAN_GPa": {"C11": 363, "C12": 159, "C13": 152, "C33": 209, "C44": 51, "C66": 65}, "band_gap_eV": {"r²SCAN": 2.52, "HSE06": 3.71, "PBEsol": 2.1}, "gap_under_pressure_meV_per_GPa": {"r²SCAN": -3.4, "HSE06": -1.3, "PBEsol": -7.5}}, "lowest_form": {"charge": 0, "net_spin_μB": 0, "structure_in_r²SCAN": {"point_group_within_0.1_Å": "m", "in_words": "One C has 3 Ti at 1.91 to 1.98 Å, and lies 0.26 Å from a site of O, which in the perfect crystal has 3 neighbours at a mean 1.95 Å. A site of O, which in the perfect crystal has 3 neighbours at a mean 1.95 Å, is empty, with 3 Ti at 2.18 to 2.22 Å from its middle.", "nearest_atoms_Å": ["C 0.00 -0.85 0.70", "Ti 0.00 -1.28 -1.16", "Ti 0.00 0.89 1.52", "Ti 0.00 -2.75 1.26", "Ti 0.00 3.00 -1.19"]}, "Bader_charges_and_volumes_in_r²SCAN": "C -1.44 e and 19.4 Å³; the perfect host's O -1.19 e and 13.6 Å³; the perfect host's Ti +2.37 e and 6.9 Å³", "elastic_dipole_eV": {"r²SCAN": [5.7, 10.4, 10.6, -1.0, 0.0, 0.0], "HSE06": [6.5, 11.9, 11.5, -0.9, 0.0, 0.0], "PBEsol": [5.1, 9.6, 9.2, -1.0, 0.0, 0.0]}, "relaxation_volume_Å3": {"r²SCAN": 8.2, "HSE06": 8.5, "PBEsol": 7.7}}, "saddle": {"charge": 0, "net_spin_μB": 0, "structure_in_r²SCAN": {"point_group_within_0.1_Å": "1", "in_words": "One C has 3 Ti at 1.87 to 1.91 Å, and lies on a site of O, which in the perfect crystal has 3 neighbours at a mean 1.95 Å. One O lies between the sites, with 1 Ti at 1.71 Å. A site of O, which in the perfect crystal has 3 neighbours at a mean 1.95 Å, is empty, with 3 Ti at 2.03 to 2.16 Å from its middle. A site of O, which in the perfect crystal has 3 neighbours at a mean 1.95 Å, is empty, with 3 Ti at 2.05 to 2.14 Å from its middle. The host's other largest moves are O by 0.35 Å.", "nearest_atoms_Å": ["C 0.61 -0.69 -2.10", "O -0.07 0.15 0.75", "Ti -1.30 1.33 0.68", "Ti 0.60 1.16 -1.89", "Ti 0.69 -2.55 -1.76", "Ti 0.66 -0.73 -4.01", "Ti 2.72 1.18 0.72", "Ti -1.18 -2.72 0.61", "O -1.19 -2.30 2.44", "Ti -1.16 -0.57 3.22"]}, "Bader_charges_and_volumes_in_r²SCAN": "C -1.32 e and 16.2 Å³; O -1.11 e and 17.1 Å³", "elastic_dipole_eV": {"r²SCAN": [6.2, 14.6, 11.5, -0.1, -0.6, -1.4], "HSE06": [8.6, 17.3, 13.5, -0.4, -0.8, -1.3], "PBEsol": [4.8, 13.0, 9.4, -0.2, -0.6, -1.3]}, "relaxation_volume_Å3": {"r²SCAN": 9.4, "HSE06": 10.6, "PBEsol": 8.2}}, "hop": {"largest_moves_between_its_ends": "O by (1.8, 1.8, -0.8) Å", "barrier_eV": {"r²SCAN": 2.04, "HSE06": 2.09, "PBEsol": 1.92}, "migration_dipole_eV": {"r²SCAN": [-1.9, 6.5, 0.9, -0.1, -0.6, -1.4], "HSE06": [-0.6, 8.1, 2.0, -0.4, -0.8, -1.3], "PBEsol": [-2.5, 5.7, 0.2, -0.2, -0.6, -1.3]}, "migration_volume_Å3": {"r²SCAN": 1.2, "HSE06": 2.1, "PBEsol": 0.6}, "slopes_of_the_barrier": {"meV_per_%_of_biaxial_strain": {"(0 0 1)": {"r²SCAN": -33, "HSE06": -48, "PBEsol": -29}}, "meV_per_%_of_strain_under_uniaxial_stress": {"[1 0 0]": {"r²SCAN": 36, "HSE06": 33, "PBEsol": 36}, "[0 1 0]": {"r²SCAN": -63, "HSE06": -71, "PBEsol": -60}}}, "classical_rates_with_an_assumed_prefactor_of_1e13_per_s": {"at_400_°C": {"log10_of_hops_per_s": {"r²SCAN": -2.3, "HSE06": -2.7, "PBEsol": -1.4}, "factor_at_1_GPa_of_pressure": {"r²SCAN": 0.88, "HSE06": 0.79, "PBEsol": 0.94}, "range_of_the_methods_in_decades": 1.3}}}, "agreement_of_the_methods": "Each of the defect's volumes and slopes has 3 methods. Of the 6 that aren't close to zero, they agree on every sign, and their range is a median 19% of the largest size.", "series_in_r²SCAN": {"hydrostatic_pressure": {"volume_change_%": [-1.5, 0.0, 1.5], "pressure_GPa": [2.9, 0.0, -2.78], "lowest_form": {"change_in_formation_energy_meV": [140, 0, -152], "mean_distance_from_C_to_its_3_nearest_Ti_Å": [1.929, 1.938, 1.945], "mean_distance_from_an_empty_site_of_O_to_its_neighbours_Å": [2.182, 2.199, 2.216]}, "saddle": {"change_in_formation_energy_meV": [155, 0, -182], "mean_distance_from_C_to_its_3_nearest_Ti_Å": [1.886, 1.891, 1.897], "mean_distance_from_an_empty_site_of_O_to_its_neighbours_less_any_that_has_left_its_site_Å": [2.079, 2.095, 2.111]}, "barrier_eV": [2.053, 2.039, 2.009]}, "biaxial_strain_on_(0 0 1)": {"strain_%": [-2.0, -1.0, 0.0, 1.0, 2.0], "stress_GPa": [-5.89, -2.97, 0.0, 3.04, 6.17], "volume_change_per_unit_strain": 0.54, "lowest_form": {"change_in_formation_energy_meV": [-49, -8, 0, -21, -78], "mean_distance_from_C_to_its_3_nearest_Ti_Å": [1.93, 1.934, 1.938, 1.941, 1.941], "mean_distance_from_an_empty_site_of_O_to_its_neighbours_Å": [2.155, 2.178, 2.199, 2.221, 2.244]}, "saddle": {"change_in_formation_energy_meV": [-77, 3, 0, -81, -266], "mean_distance_from_C_to_its_3_nearest_Ti_Å": [1.89, 1.89, 1.891, 1.893, 1.894], "mean_distance_from_an_empty_site_of_O_to_its_neighbours_less_any_that_has_left_its_site_Å": [2.059, 2.077, 2.095, 2.114, 2.136]}, "barrier_eV": [2.011, 2.049, 2.039, 1.979, 1.851]}, "uniaxial_stress_along_[1 0 0]_unless_another_is_named": {"strain_%": [-1.0, 0.0, 1.0], "stress_GPa": [-2.46, 0.0, 2.42], "volume_change_per_unit_strain": 0.22, "lowest_form": {"direction": ["[1 0 0]", null, "[0 1 0]"], "change_in_formation_energy_meV": [-24, 0, -37], "mean_distance_from_C_to_its_3_nearest_Ti_Å": [1.938, 1.938, 1.941], "mean_distance_from_an_empty_site_of_O_to_its_neighbours_Å": [2.2, 2.199, 2.218]}, "saddle": {"direction": ["[1 0 0]", null, "[0 1 0]"], "change_in_formation_energy_meV": [-44, 0, -81], "mean_distance_from_C_to_its_3_nearest_Ti_Å": [1.894, 1.891, 1.895], "mean_distance_from_an_empty_site_of_O_to_its_neighbours_less_any_that_has_left_its_site_Å": [2.087, 2.095, 2.104]}, "barrier_eV": [2.019, 2.039, 1.995]}}, "run_times": ["r²SCAN relaxation and search for lower states of the perfect supercell, in the DFT code (162 atoms): 199 s on 8 vCPUs (AMD EPYC).", "r²SCAN relaxation and search for lower states, in the DFT code (161 atoms): 397 s on 8 vCPUs (AMD EPYC).", "r²SCAN relaxations and searches for lower states under strain of the perfect supercell, in the DFT code, 4 runs (162 atoms): 384 to 749 s each on 8 vCPUs (AMD EPYC).", "r²SCAN relaxations and searches for lower states under strain, in the DFT code (161 atoms): 3,084 s on 8 vCPUs (AMD EPYC).", "r²SCAN saddle search and search for lower states, in the DFT code (161 atoms): 1,363 s on 8 vCPUs (AMD EPYC).", "r²SCAN saddle searches and searches for lower states under strain, in the DFT code (161 atoms): 3,718 s on 8 vCPUs (AMD EPYC).", "HSE06 relaxation and search for lower states of the perfect supercell, in the DFT code (162 atoms): 39 s on one H200.", "HSE06 relaxation and search for lower states, in the DFT code (161 atoms): 44 s on one H200.", "HSE06 saddle search and search for lower states, in the DFT code (161 atoms): 57 s on one H200.", "PBEsol relaxation and search for lower states of the perfect supercell, in the DFT code (162 atoms): 100 s on 8 vCPUs (AMD EPYC).", "PBEsol relaxation and search for lower states, in the DFT code (161 atoms): 172 s on 8 vCPUs (AMD EPYC).", "PBEsol saddle search and search for lower states, in the DFT code (161 atoms): 272 s on 8 vCPUs (AMD EPYC)."]}